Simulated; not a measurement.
{"formula": "MnTa2O6", "space_group": "Pbcn", "property": "a calculation that gave no result", "of": {"calculation": "magnetocrystalline anisotropy", "settings": {"functional": "r2SCAN", "self-consistent": false}}, "method": {"name": "magnetocrystalline anisotropy, for the crystal as relaxed in r²SCAN+U (U = 1.7 eV on Mn)", "program": "dft"}, "notes": ["The remaining notes are on the crystal's structure and ground state.", "In our tests on oxides of divalent Mn or Ni, the gap in r²SCAN with a U was mostly too narrow, by up to 1.8 eV.", "r²SCAN+U can choose the wrong magnetic order, or give one to a crystal that really has none."], "structure": {"cell": {"a": 14.458, "b": 5.787, "c": 5.091}, "sites": [["Mn", "4c", 0, 0.1732, 0.25], ["Ta", "8d", 0.1624, 0.3234, 0.7354], ["O", "8d", 0.0821, 0.1172, 0.5956], ["O", "8d", 0.0996, 0.4014, 0.0589], ["O", "8d", 0.2442, 0.3716, 0.4101]], "relaxed_in": "r²SCAN+U (U = 1.7 eV on Mn)", "starting_structure": "a measured one from the Crystallography Open Database"}, "ground_state": {"method": "r²SCAN+U", "program": "dft", "energy_above_hull_meV_per_atom": 0, "magnetic_order": "antiferromagnetic"}, "notes_on_the_results": {"notes": ["The anisotropy is not settled, since the spins' response to spin–orbit coupling comes out unstable. An unstable response may be the method's fault, or the calculated collinear order may be no minimum."]}, "run_times": {"this_calculation": ["r²SCAN single point with force-theorem magnetic anisotropy, stopped by an error, 3 runs (36 atoms, 30 k-points, spin-polarised): 1.9 to 3.0 min each on 16 vCPUs (AMD EPYC), summing to 7.1 min."]}}